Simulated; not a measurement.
{"title": "The residual resistivity of CuAl2 (θ phase) with Ge on sites of Al, 11.9 for each 100 of all its sites, which is 18% of its Al sites", "composition, at.%": {"Cu": 33.3, "Al": 54.8, "Ge": 11.9}, "the perfect crystal": "CuAl2 (θ phase), I4/mcm (140)", "series": ["The residual resistivity of CuAl2 (θ phase) with Ge on sites of Al", "The residual resistivity of CuAl2 (θ phase) with defects, about 12 for each 100 of all the crystal's sites", "The residual resistivity of aluminides with Ge on sites of Al, about 12 for each 100 of all the crystal's sites"], "method": "The Kubo–Greenwood formula, summed by our own script on the levels and velocities of plane-wave PAW DFT in VASP 6.6.1, in r²SCAN, PBEsol and LDA, all on structures that PBEsol relaxed at 400 eV on 2×2×2 k-points. Each method has one self-consistent run on each cell, on 8 other inequivalent k-points, at 400 eV, with a Gaussian smearing of 0.1 eV and the PBE PAW datasets Al, Cu and Ge. The runs have no spin, and no moments were tried. A periodic cell conducts perfectly by itself, so each one's conductivity, as a mean over directions, was summed with an added scattering rate η of 0.1 to 0.5 eV (a Lorentzian's half width), and fitted to 1/(ρ + aη) + cη. The result is the cells' mean ρ, and the extrapolation is our own. The atoms are at rest, so it leaves out phonons, as well as grain boundaries, surfaces, spin–orbit coupling and localisation beyond the cell.", "structures found by": "Three supercells of different shapes each had 70 Cu and 140 Al sites. In each, 25 random Al atoms were replaced by Ge. Each cell was shaken and relaxed on the learned potential PET-MAD, and PBEsol then relaxed its atoms and its cell. The disorder is frozen in, and wasn't annealed. We didn't calculate whether the crystal would hold so much, or would hold it in this form, so a real film may instead have other defects, clusters or a second phase.", "our tests": "We compared about 680 of our results with about 3 defects for each 100 sites, in PBEsol, with the dilute limit by another method and program, which they needn't match exactly. In hosts with ample carriers, about 530 defects with no spin gave a median of 0.99 times that limit, with four fifths between 0.78 and 1.22 times, and all between 0.3 and 2.5. Another 70 weak scatterers, whose limit is under 5 µΩ·cm, gave 0.8 to 2.3 times, and 34 that were run with spin 0.2 to 1.9. In semimetals and other hosts with few carriers, 46 gave 0.1 to 3.3 times. That leaves out the cases that we call unresolved and ten whose guests lay in another place, and no larger amount was compared. The functionals share these errors, so their spread is no bound on them.", "lab check": "This method narrowly passed its lab check on crystals. r²SCAN (or PBEsol, for three with moments) was off by a factor of 1.32 on average, where our limit for passing is 1.35, against the measured residual resistivities of 21 crystals with 2 to 26% of vacancies or solutes. It gave 0.6 to 1.3 times the measured value, but 3.5 times for one nitride whose perfect crystal is unstable. It put in the right order all ten pairs that differ only in amount, and whose measured values differ by over 20%. None had interstitials or exchanged atoms, and none was of NiAl, TiN, Ru, Mo, Rh or Ir.", "results": {"r²SCAN": {"the residual resistivity, in µΩ·cm": 14.8, "the same from each cell alone, µΩ·cm": [16.7, 14.8, 12.9], "the same from η of 0.2 to 0.6 eV, µΩ·cm": 16.1, "the same for the perfect crystal, which should give zero, µΩ·cm": 0.8, "states at the Fermi level, per eV and atom": 0.27, "the perfect crystal's states there": 0.29}, "PBEsol": {"the residual resistivity, in µΩ·cm": 13.2, "the same from each cell alone, µΩ·cm": [14.7, 13.2, 11.7], "the same from η of 0.2 to 0.6 eV, µΩ·cm": 14.5, "the same for the perfect crystal, which should give zero, µΩ·cm": 0.7, "states at the Fermi level, per eV and atom": 0.29, "the perfect crystal's states there": 0.31}, "LDA": {"the residual resistivity, in µΩ·cm": 13.1, "the same from each cell alone, µΩ·cm": [14.6, 13.0, 11.8], "the same from η of 0.2 to 0.6 eV, µΩ·cm": 14.3, "the same for the perfect crystal, which should give zero, µΩ·cm": 0.7, "states at the Fermi level, per eV and atom": 0.29, "the perfect crystal's states there": 0.31}}, "the methods' range, as % of their mean": 12, "the resistivity over the number of defects for each 100 of all the sites, µΩ·cm": {"r²SCAN": 1.2, "PBEsol": 1.1, "LDA": 1.1}, "each element's rough share of the states at the Fermi level within the atoms' spheres, in r²SCAN, %": {"Cu": 50, "Al": 34, "Ge": 16}, "the relaxed cells, in PBEsol": {"density, g/cm³": 5.07, "the perfect crystal's density, g/cm³": 4.49, "swelling over the perfect crystal with as many sites, % by volume (unsure by 0.5 points or more)": 0.8, "the largest principal strain of any cell against the perfect crystal, at equal volumes, % (unsure by up to 2 points)": 1.2, "rms move of the atoms from their sites, Å": 0.05, "shortest and typical distance from an atom of the first element to the nearest of the second, Å": {"Ge–Ge": [2.6, 3.13], "Ge–Cu": [2.52, 2.55], "Ge–Al": [2.58, 2.63], "Cu–Cu": [2.41, 2.44], "Cu–Al": [2.51, 2.54], "Al–Al": [2.65, 2.72]}}, "the first cell": {"vectors, Å": [[-11.995, -6.002, 4.906], [-5.978, 11.988, -4.877], [-2.975, -8.978, -12.177]], "atoms, Å": [["Al", -16.96, -1.99, -9.73], ["Al", -15.95, -6.96, -7.27], ["Al", -15.98, -4.99, -9.73], ["Al", -17.05, -3.91, -7.26], ["Al", -13.98, 0.95, -12.16], ["Al", -12.93, -3.97, -9.71], ["Al", -12.88, -2.05, -12.21], ["Al", -14.02, -0.94, -9.68], ["Al", -9.94, -0.98, -12.15], ["Al", -9.9, 0.93, -14.59], ["Al", -11.01, 2.01, -12.15], ["Al", -12.96, -9.96, -4.78], ["Al", -12.91, -8.06, -7.24], ["Al", -14.03, -6.97, -4.8], ["Al", -9.93, -6.92, -7.29], ["Al", -9.91, -5.06, -9.74], ["Al", -11.0, -3.99, -7.32], ["Al", -8.05, 0.95, -12.14], ["Al", -6.9, -3.95, -9.73], ["Al", -6.92, -2.01, -12.17], ["Al", -7.98, -0.94, -9.78], ["Al", -8.02, -5.02, -7.31], ["Al", -12.92, 2.03, -9.73], ["Al", -6.98, -8.05, -7.27], ["Al", -8.02, -6.97, -4.86], ["Al", -5.0, -2.02, -9.74], ["Al", -3.91, -5.02, -9.73], ["Al", -5.04, -3.94, -7.29], ["Al", -11.02, -8.02, -4.81], ["Al", -15.88, -0.93, -7.31], ["Al", -15.92, 0.98, -9.69], ["Al", -16.98, 2.05, -7.3], ["Al", -13.97, 0.99, -7.32], ["Al", -12.95, -2.02, -7.27], ["Al", -11.02, 3.95, -9.73], ["Al", -9.92, 0.99, -9.76], ["Al", -11.03, 2.07, -7.33], ["Al", -2.02, -5.01, -7.28], ["Al", -6.97, 2.01, -9.72], ["Al", -7.98, 5.02, -9.7], ["Al", -9.93, -6.95, -2.4], ["Al", -9.89, -5.08, -4.86], ["Al", -11.01, -3.96, -2.37], ["Al", -8.03, 0.96, -7.29], ["Al", -6.95, -3.95, -4.87], ["Al", -6.91, -2.05, -7.3], ["Al", -7.98, -0.98, -4.87], ["Al", -17.02, -2.05, -4.83], ["Al", -3.93, -0.97, -7.3], ["Al", -15.96, -5.04, -4.79], ["Al", -5.04, -2.04, -4.88], ["Al", -9.92, 5.05, -7.3], ["Al", -3.96, -5.05, -4.84], ["Al", -5.02, -3.98, -2.46], ["Al", -14.01, -5.05, -2.4], ["Al", -12.94, -8.02, -2.43], ["Al", -2.05, -0.93, -4.89], ["Al", -17.03, 3.93, -4.87], ["Al", -15.89, -0.91, -2.34], ["Al", -15.89, 0.94, -4.85], ["Al", -16.99, 2.01, -2.41], ["Al", -8.03, -5.03, -2.43], ["Al", -12.89, 2.09, -4.86], ["Al", -12.95, 3.97, -7.32], ["Al", -14.06, 5.07, -4.88], ["Al", -13.98, 1.01, -2.38], ["Al", -12.93, -3.95, 0.03], ["Al", -12.94, -2.02, -2.36], ["Al", -13.99, -0.96, 0.04], ["Al", -9.93, -0.96, -2.4], ["Al", -9.9, 0.95, -4.86], ["Al", -11.07, 2.06, -2.43], ["Al", -8.0, 6.95, -7.32], ["Al", -6.92, 2.06, -4.86], ["Al", -6.93, 3.96, -7.31], ["Al", -8.01, 5.06, -4.85], ["Al", -11.01, -2.04, 0.02], ["Al", -15.95, 5.04, -2.46], ["Al", -9.95, -5.02, 0.02], ["Al", -11.01, -3.99, 2.42], ["Al", -6.94, -3.96, 0.01], ["Al", -6.92, -2.07, -2.48], ["Al", -8.04, -0.96, 0.01], ["Al", -3.95, -0.97, -2.46], ["Al", -3.94, 0.95, -4.88], ["Al", -5.01, 2.04, -2.39], ["Al", -2.03, 0.95, -2.49], ["Al", -6.95, 8.04, -4.9], ["Al", -0.98, -2.02, -2.44], ["Al", -2.09, -0.92, -0.02], ["Al", -14.02, 6.97, -2.45], ["Al", -12.94, 2.04, 0.04], ["Al", -13.0, 3.99, -2.42], ["Al", -9.98, 5.02, -2.43], ["Al", -9.92, 6.95, -4.88], ["Al", -10.97, 7.99, -2.45], ["Al", -9.94, 0.94, 0.03], ["Al", -14.05, -6.93, -9.72], ["Al", -8.06, 6.94, -2.44], ["Al", -6.97, 2.03, 0.04], ["Al", -10.96, -3.97, -12.2], ["Al", -3.89, 5.04, -2.43], ["Al", -15.89, 0.94, 0.05], ["Al", -11.03, -8.04, -9.75], ["Al", -9.9, -11.05, -9.71], ["Al", -7.97, -5.02, -12.14], ["Al", -6.98, -10.0, -9.7], ["Al", -8.03, -6.95, -9.74], ["Al", -16.97, -8.0, -9.71], ["Al", -12.96, -2.04, 2.44], ["Al", -5.03, -3.91, -12.17], ["Al", -14.02, -11.03, -7.29], ["Al", -18.91, -3.9, -9.72], ["Al", -18.89, -2.04, -12.16], ["Al", -19.95, -0.96, -9.71], ["Cu", -17.97, -5.95, -8.49], ["Cu", -5.96, 0.03, -10.96], ["Cu", -14.92, -2.99, -10.94], ["Cu", -14.97, -3.0, -8.5], ["Cu", -11.95, 0.0, -13.39], ["Cu", -11.98, -0.02, -10.94], ["Cu", -14.96, -8.99, -6.05], ["Cu", -14.98, -9.0, -3.6], ["Cu", -11.98, -6.02, -8.51], ["Cu", -11.99, -6.0, -6.06], ["Cu", -8.95, -3.0, -10.95], ["Cu", -8.97, -2.98, -8.53], ["Cu", -8.99, -9.0, -6.07], ["Cu", -14.96, 3.0, -8.51], ["Cu", -5.98, -6.0, -8.52], ["Cu", -6.0, -5.99, -6.08], ["Cu", -17.95, 0.01, -8.49], ["Cu", -17.93, 0.0, -6.05], ["Cu", -14.99, -3.01, -6.05], ["Cu", -14.95, -2.97, -3.61], ["Cu", -11.94, -0.02, -8.51], ["Cu", -11.95, 0.01, -6.07], ["Cu", -8.97, 3.03, -10.96], ["Cu", -8.97, 3.0, -8.51], ["Cu", -11.96, -5.97, -3.63], ["Cu", -11.98, -6.01, -1.2], ["Cu", -8.99, -2.99, -6.1], ["Cu", -8.99, -3.0, -3.65], ["Cu", -5.99, -0.01, -8.51], ["Cu", -5.99, 0.01, -6.08], ["Cu", -5.99, -6.01, -3.64], ["Cu", -11.97, 6.01, -6.08], ["Cu", -2.99, -3.0, -6.08], ["Cu", -3.0, -2.99, -3.66], ["Cu", -5.93, 5.97, -8.52], ["Cu", -5.97, 6.02, -6.07], ["Cu", -14.96, 2.99, -6.06], ["Cu", -14.98, 2.99, -3.64], ["Cu", -14.98, -3.0, -1.19], ["Cu", -2.99, 2.99, -3.66], ["Cu", -11.96, 0.01, -3.64], ["Cu", -11.96, 0.01, -1.19], ["Cu", -8.95, 3.0, -6.08], ["Cu", -8.97, 3.01, -3.64], ["Cu", -12.0, -6.02, 1.23], ["Cu", -12.0, -5.99, 3.68], ["Cu", -8.96, -2.98, -1.21], ["Cu", -8.96, -2.99, 1.24], ["Cu", -5.97, 0.04, -3.64], ["Cu", -5.99, -0.01, -1.21], ["Cu", -8.97, 9.0, -6.1], ["Cu", -8.94, 9.01, -3.66], ["Cu", -14.99, 3.02, -1.18], ["Cu", -17.99, -5.98, -10.93], ["Cu", -11.99, 6.0, -3.65], ["Cu", -11.99, 5.99, -1.21], ["Cu", -11.98, 0.01, 1.25], ["Cu", -14.95, -9.0, -8.48], ["Cu", -9.0, 2.99, -1.21], ["Cu", -11.97, -5.98, -10.95], ["Cu", -5.97, 6.02, -3.64], ["Cu", -8.94, -2.99, -13.38], ["Cu", -11.98, -11.98, -8.5], ["Cu", -11.97, -11.97, -6.07], ["Cu", -8.99, -9.0, -10.95], ["Cu", -8.99, -9.0, -8.51], ["Cu", -2.98, 3.0, -1.22], ["Cu", -5.92, -6.02, -10.95], ["Cu", -8.98, 3.03, -15.83], ["Cu", -8.97, 2.99, -13.39], ["Ge", -5.11, -8.13, -9.63], ["Ge", -14.09, -5.11, -7.35], ["Ge", -11.07, -2.11, -9.79], ["Ge", -3.91, -6.86, -7.24], ["Ge", -12.92, -3.96, -4.83], ["Ge", -14.07, -0.88, -4.86], ["Ge", -9.85, -0.89, -7.34], ["Ge", -18.87, -2.07, -7.27], ["Ge", -11.03, -2.07, -4.83], ["Ge", -5.08, 2.08, -7.36], ["Ge", -18.88, 2.06, -4.82], ["Ge", -11.04, 3.94, -4.88], ["Ge", -8.09, 0.89, -2.43], ["Ge", -5.03, 3.96, -4.87], ["Ge", -17.05, -3.89, -12.14], ["Ge", -5.09, -2.11, -0.01], ["Ge", -14.03, -5.07, -12.16], ["Ge", -12.89, -9.89, -9.77], ["Ge", -6.88, 3.92, -2.38], ["Ge", -17.11, 3.92, -0.04], ["Ge", -8.04, -0.92, -14.55], ["Ge", -15.83, -0.9, -12.17], ["Ge", -11.06, -9.88, -7.22], ["Ge", -3.97, 0.95, -0.02], ["Ge", -3.85, -6.86, -12.26]]}, "run_times": ["relaxations with the learned potential PET-MAD, and not DFT, 4 runs (210 atoms): 30 to 43 s each on 4 vCPUs (AMD EPYC).", "PBEsol relaxation, in VASP, 4 runs (210 atoms): 405 to 3,396 s each on 32 vCPUs (AMD EPYC, Intel Xeon).", "r²SCAN single point with optical matrix elements, in VASP, 6 runs (210 atoms): 1,344 to 4,168 s each on 32 vCPUs (AMD EPYC, Intel Xeon).", "PBEsol single point with optical matrix elements, in VASP, 6 runs (210 atoms): 1,406 to 2,341 s each on 32 vCPUs (AMD EPYC, Intel Xeon).", "LDA single point with optical matrix elements, in VASP, 6 runs (210 atoms): 1,285 to 1,859 s each on 32 vCPUs (AMD EPYC, Intel Xeon)."]}